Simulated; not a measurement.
{"formula": "Zr2Pd2Ag", "space_group": "P4/mbm", "property": "optical response and colour of a metal", "method": {"name": "r²SCAN", "program": "dft", "known_error": "In our tests on 21 metals, its reflectance near 633 nm missed the measured one by 4 percentage points in the median, but by 19 to 28 in copper, TiN and AuAl₂, and in an earlier test by 38 in VN."}, "notes": ["The spectrum is that of independent particles, without local fields or spin–orbit coupling. The free electrons' damping isn't calculated, but taken as 0.1 eV. The transitions between bands are smeared by 0.1 eV, and their lifetimes, which would smooth peaks and dips, are left out.", "A reflectance is a flat surface's at normal incidence, and the colour is that of its mirror reflection in daylight. They and ε are means over polarisations. The film is free-standing and has that mean ε, and the sunlight is AM1.5G. The sphere is far smaller than the wavelength, and a value for a range is a mean over photon energy.", "r²SCAN puts the filled d bands of Ag too high, so any transitions from them begin too low, in a true metal by some tenths of an eV.", "The lowest plasmon is taken as the first energy at which ε₁ rises through zero with an ε₂ under 2, or under 5 if that zero is sharp. The strongest peak of energy loss can lie far higher. Over 8 eV ε₁ often grazes zero, so the plasmon can be many eV wide, and another zero could have counted. Its energy hasn't been tested against measurement."], "values": {"unscreened_plasma_energy_of_free_electrons_eV": 3.66, "least_unscreened_plasma_energy_over_polarisations_eV": 3.51, "polarisation_of_plasmon_and_onset": "along c", "lowest_plasmon_eV": 11.49, "interband_onset_eV": null, "reflectance_percent": {"450 nm": 47, "550 nm": 50, "633 nm": 48, "650 nm": 48}, "permittivity_at_633_nm": {"ε1": 2.9, "ε2": 16}, "interband_ε2": {"0.5 eV": 65, "0.75 eV": 50, "1 eV": 29, "1.25 eV": 26, "1.5 eV": 18, "2 eV": 16, "3 eV": 14, "5 eV": 9.4}, "colour_CIELAB": {"L*": 76, "a*": -3, "b*": 2, "C*": 3}, "sunlight_absorbed_by_an_opaque_piece_percent": 44, "daylight_through_a_10_nm_film_percent": 26, "width_of_hyperbolic_range_eV": 0.0, "absorption_of_a_small_sphere_in_water_um2_per_um3": {"400 to 700 nm": 16, "700 to 1350 nm": 6.7}, "mean_interband_ε2_from_800_to_2500_nm": 36}, "structure": {"cell": {"a": 7.501, "c": 3.337}, "sites": [["Zr", "4g", 0.1712, 0.6712, 0], ["Pd", "4h", 0.3703, 0.8703, 0.5], ["Ag", "2b", 0, 0, 0.5]], "relaxed_in": "r²SCAN", "starting_structure": "a calculated one from the Alexandria database"}, "ground_state": {"method": "r²SCAN", "program": "dft", "energy_above_hull_meV_per_atom": 40, "magnetic_order": "none"}, "notes_on_the_results": {"notes": ["The free electrons' plasma energy is 3.66 eV (3.5 across c and 3.9 along c). The plasmon is given for light polarised along c, where the crystal conducts best. That polarisation's ε₁ first rises through zero at 1.87 eV, but with an ε₂ of 16 that is too damped to count as a plasmon. The lowest zero that is sharp, or has little loss, is the plasmon at 11.49 eV.", "For light polarised along c, the ε₂ of the transitions between bands is already over 1 at 0.3 eV, the lowest energy that is looked at, so no onset is given. A clear window, in which it stays under 1 just above the plasmon, is looked for only where the plasmon lies under 5 eV.", "The absorption of a small sphere of it in water has no strong, clear peak between 0.5 and 5 eV, but rises to 48 μm² per μm³ by 5 eV. The sphere's plasmon needs ε₁ near −3.5 and a small ε₂.", "From 2.94 eV to 5.42 eV, ε₁ is negative for one polarisation and positive for another, and that is the widest of several such stretches. But to count as hyperbolic it has to be larger in size than ε₂ in both, and no such range is 0.05 eV wide. Within that stretch it comes nearest at 3.76 eV, where ε is 2.3 + 10i across c and −4.8 + 11i along c."]}, "run_times": {"this_property": ["r²SCAN single point with independent-particle optics (10 atoms, 288 k-points, 144-point k-mesh for the optics, 177 bands, k·p interpolation between the k-points): 98 s on 4 vCPUs (AMD EPYC)."]}}